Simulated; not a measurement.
{"step": "SiH2N(CH3)2* → SiHN(CH3)2* + H*", "face": "δ-Ni₂Si(100)", "about": "Part of a network of reactions for the thermal atomic layer deposition of Ni2Si on itself. The slab was cut from the crystal at rev-vdW-DF2's lattice (a = 5.016, b = 3.715, c = 7.040 Å), and is 6.9 Å thick, with its lowest 44% of atoms held and Ni outermost. In rev-vdW-DF2 it had the lowest surface energy, by only 1 to 3%, of 57 endings of 9 low-index faces that aren't polar, each in its smallest cell, at chemical potentials midway between those of the film's equilibria with its two neighbouring solids. In rev-vdW-DF2's tests of this slab with Cl, CO and an adatom, a finer k-mesh than the energies' moved an energy of adsorption by up to 0.007 eV (0.5%), a wider cell (where the site was the same) by 0.009 eV (0.7%), and more held layers by 0.07 eV (5.0%), where the percentages are of those energies' mean size. The film is taken to be this form of the crystal, though it may grow in another, or be amorphous.", "method": "Plane-wave PAW DFT in our DFT code. rev-vdW-DF2 made the structures and vibrations, from starts that learned potentials proposed, and r²SCAN+rVV10, optB88-vdW and RPBE are single points on those structures. optB88-vdW is close kin to rev-vdW-DF2, so their agreement shows little, and RPBE has no dispersion, so it binds large fragments too weakly. A star marks what is adsorbed. Each fragment is alone in its cell on a clean face, where a film that grows is crowded and rough. Energies are electronic, with no zero-point energy unless they say so. The slab is Ni48Si24, with its lowest 32 atoms held, in a cell of 1.05 nm² by 25 Å, with a dipole correction. Its k-mesh is 2×2 shifted for structures and 3×3 for energies, which are extrapolated from a Gaussian smearing of 0.2 eV. Each energy had a search for lower electronic states. rev-vdW-DF2's also tested for a magnet, and the other methods have spin only where it found one. Wavenumbers are with the slab held still, so by the reduced mass the stretch of a bond to one of its atoms is too low, by up to about half where that atom is much the lighter. Reactants and products are each at their lowest found, and apart, from runs that aren't among those timed here. Atoms count as bonded within 1.22 times the sum of their covalent radii plus 0.1 Å, and hollows of different stacking aren't told apart.", "search": "The learned potential PET-MAD began 18 scans and 40 guesses with the bonds half made, and refined the lowest, which it also tried at 24 other places. Another learned potential climbed from 32 copies of the lowest tops. DFT tried 3 of the lowest paths, and a lower one may exist. Moves between sites and conformers are taken to be faster than the step. One calculator jumped between all these structures, which is the likely cause of any warning on its trajectory's energy.", "known_errors": ["Against 15 barriers of small molecules on Ru, Rh, Ir and NiAl, derived from measurements (three are those of functionals that match molecular beams, one of them RPBE), the mean absolute error was 0.41 eV (46% of the mean size) in rev-vdW-DF2, 0.50 (55%) in r²SCAN+rVV10, 0.35 (39%) in optB88-vdW and 0.16 (18%) in RPBE. On average rev-vdW-DF2 put the 7 from the gas 0.56 eV (77%) too low, the 5 splittings on the surface 0.29 eV (31%) too low and the 3 recombinations 0.28 eV (22%) too high. In rev-vdW-DF2, 29 differences between them of over 0.2 eV (0.87 on average) were 58% off, and 86% had the right sign. So rev-vdW-DF2 missed our pass mark (0.2 eV and 25%, with differences under 50% off and 85% right in sign). RPBE met it. Trends between faces are barely tested. No measured case had a halogen, a precursor or a large ligand, or was on Mo or a silicide.", "A random 162 steps were searched again on PET-MAD alone, about three times as hard and from another seed. In rev-vdW-DF2 its top was over 0.1 eV lower (about 14% of a typical barrier) in 24, and that much higher in 11. Only 10 of the lower ones were converged saddles that lead to the products, and those were at most 0.5 eV lower.", "As a test of the program alone, VASP made r²SCAN+rVV10 single points on the same structures for 1099 steps of smaller fragments without spin. Its barriers differed from our DFT code's by a mean 0.004 eV (0.6% of their mean size), and by at most 0.03."], "outcome": "The top is a saddle that was converged on DFT's forces, with a negative curvature along its mode. DFT relaxations from its two sides gave the structures before and after it. Those could stop at 0.05 eV/Å, so either may be a shelf and no true minimum.", "top_above_the_reactants_eV": {"rev-vdW-DF2": 0.25, "r²SCAN+rVV10": 0.31, "optB88-vdW": 0.27, "RPBE": 0.21, "range": "0.10 eV, 38% of their mean size (0.06 eV without RPBE)"}, "reaction_energy_eV": {"rev-vdW-DF2": 0.24, "r²SCAN+rVV10": 0.31, "optB88-vdW": 0.25, "RPBE": 0.19, "range": "0.12 eV, 48% of their mean size (0.07 eV without RPBE)", "signs": "agree"}, "rates": {"about": "By transition-state theory, at kT/h over the highest in free energy of the top and the two sides, with no tunnelling, diffusion or count of equivalent paths. Where two fragments meet, a constant is per site, and is to be multiplied by both coverages. The adsorbate's atoms vibrate harmonically on a rigid slab, with imaginary modes and those under 50 cm⁻¹ raised to that, which understates the entropy of what is loosely bound.", "°C": [200, 300, 400], "forward": {"rev-vdW-DF2_zero_point_change_to_the_top_eV": -0.06, "rev-vdW-DF2_prefactor_over_the_top_at_300_°C_per_s": "1.7e+13", "log10_rate_constant_per_s": {"rev-vdW-DF2": [11.1, 11.5, 11.9], "r²SCAN+rVV10": [10.3, 11.0, 11.4], "optB88-vdW": [10.9, 11.3, 11.7], "RPBE": [11.6, 11.9, 12.2], "range": [1.3, 0.9, 0.8], "range_without_RPBE": [0.8, 0.5, 0.5]}}, "backward": {"rev-vdW-DF2_zero_point_change_to_the_top_eV": -0.03, "rev-vdW-DF2_prefactor_over_the_top_at_300_°C_per_s": "8.1e+12", "log10_rate_constant_per_s": {"rev-vdW-DF2": [13.0, 13.0, 13.0], "r²SCAN+rVV10": [13.0, 13.1, 13.1], "optB88-vdW": [12.8, 12.9, 12.9], "RPBE": [12.9, 13.0, 13.0], "range": [0.2, 0.2, 0.2], "range_without_RPBE": [0.2, 0.2, 0.2]}}}, "in_rev-vdW-DF2": {"apart": {"SiH2N(CH3)2*": "Si to 3 Ni; H to 1 Ni (×2)", "SiHN(CH3)2*": "Si to 3 Ni and 1 Si; H to 1 Ni", "H*": "H to 2 Ni"}, "along_the_path": {"before": {"eV_against_the_top_on_the_structures_mesh": -0.24, "parting_Si10–H12_Å": 1.69, "bonded": "Si to 3 Ni; H to 1 Ni (×2)"}, "top": {"eV_against_the_top_on_the_structures_mesh": 0.0, "parting_Si10–H12_Å": 2.3, "bonded": "Si to 3 Ni; H to 1 Ni (×2)"}, "after": {"eV_against_the_top_on_the_structures_mesh": -0.11, "parting_Si10–H12_Å": 2.83, "bonded": "Si to 3 Ni; H to 1 Ni; H to 2 Ni"}}, "at_the_top": {"bonds_to_the_slab_Å": {"Si10–Ni(s)": [2.19, 2.24, 2.51], "H11–Ni(s)": [1.6], "H12–Ni(s)": [1.52]}, "own_bonds_Å": {"C1–N5": 1.46, "N5–C6": 1.46, "N5–Si10": 1.71, "Si10–H11": 1.7}, "bader_charge_e": 0.3, "bader_charges_e": {"C1": 0.34, "N5": -1.45, "C6": 0.34, "Si10": 1.65}, "work_function_eV": {"clean": 4.95, "with_it": 4.38}, "d_band_centre_of_the_bonded_atoms_when_clean_eV": -1.52, "largest_move_of_a_slab_atom_Å": 0.42, "wavenumbers_cm-1": "499i 58 66 96 142 186 210 216 235 295 366 381 399 537 679 977 1046 1054 1082 1123 1156 1269 1393 1417 1421 1434 1439 1461 1549 1734 2887 2891 2940 2945 3012 3018", "structure_Å": "C1 0.00 0.00 2.82; H2 0.96 -0.31 2.38; H3 0.09 -0.02 3.92; H4 -0.77 -0.73 2.52; N5 -0.35 1.34 2.37; C6 -1.58 1.85 2.98; H7 -1.50 1.83 4.08; H8 -1.76 2.89 2.66; H9 -2.44 1.24 2.68; Si10 0.47 2.15 1.11; H11 0.19 3.77 1.55; H12 2.76 2.42 1.19; Ni(s) 0.29 1.98 -1.38; Ni(s) -0.33 3.94 0.04; Ni(s) 2.28 1.51 0.07"}}, "run_times": ["a search for a fragment's poses with the learned potential PET-MAD (84 atoms): 355 s on 16 vCPUs (AMD EPYC).", "a search for a step's saddles with the learned potential PET-MAD (84 atoms): 623 s on 16 vCPUs (AMD EPYC).", "rev-vdW-DF2 search for a saddle and its ends in our DFT code, with the learned potential PET-MAD choosing the steps, 2 runs (84 atoms): 337 to 565 s each on 16 vCPUs (Intel Xeon).", "rev-vdW-DF2 relaxation of a slab in our DFT code (72 atoms): 23 s on 16 vCPUs (AMD EPYC).", "rev-vdW-DF2 single point on a slab in our DFT code, with a search for lower electronic states, 3 runs (72 to 84 atoms): 17 to 262 s each on 16 vCPUs (AMD EPYC).", "r²SCAN+rVV10 single point on a slab in our DFT code, with a search for lower electronic states, 2 runs (72 to 84 atoms): 100 to 134 s each on 16 vCPUs (AMD EPYC).", "optB88-vdW single point on a slab in our DFT code, with a search for lower electronic states, 2 runs (72 to 84 atoms): 37 to 64 s each on 16 vCPUs (AMD EPYC, Intel Xeon).", "RPBE single point on a slab in our DFT code, with a search for lower electronic states, 2 runs (72 to 84 atoms): 30 to 39 s each on 16 vCPUs (AMD EPYC).", "searches for saddles and their ends with a learned potential, and not DFT (84 atoms): 30 s on one shared H100.", "rev-vdW-DF2 force constants of an adsorbate by finite differences in our DFT code, 2 runs (84 atoms): 572 to 755 s each on 16 vCPUs (AMD EPYC, Intel Xeon)."]}